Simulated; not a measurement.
{"formula": "Sc8Ru2Ag", "space_group": "Imm2", "property": "electric field gradients and quadrupole couplings", "method": {"name": "r²SCAN", "program": "dft", "known_error": "In our tests on 74 crystals, 83 quadrupole couplings of various elements lay typically 10% from the measured ones, and within 25% four times in five, though small ones can be far off."}, "notes": ["The gradients are for atoms at rest. Vzz is the tensor's principal value of largest size. A coupling is the size of eQVzz/h, for the isotope's tabulated quadrupole moment Q (Stone, IAEA, INDC(NDS)-0833, 2021). A site's number counts its element's sites in the structure's order."], "caution": "Some of these results are doubtful; see the notes after them.", "structure": {"cell": {"a": 4.875, "b": 14.594, "c": 6.415}, "sites": [["Sc", "2a", 0, 0, 0], ["Sc", "2b", 0, 0.5, 0.2176], ["Sc", "4d", 0, 0.1621, 0.6309], ["Sc", "4d", 0, 0.2096, 0.0976], ["Sc", "4d", 0, 0.3873, 0.7718], ["Ru", "4d", 0, 0.3288, 0.4004], ["Ag", "2a", 0, 0, 0.4201]], "relaxed_in": "r²SCAN", "starting_structure": "a calculated one from the Alexandria database"}, "values": {"sites": {"Sc1": {"Vzz_1e21_V_per_m2": 2.22, "asymmetry": 0.38, "Vzz_axis": "along a", "isotope": "45Sc", "quadrupole_coupling_size_MHz": 11.8, "highest_NQR_line_MHz": 2.49}, "Sc2": {"Vzz_1e21_V_per_m2": -2.66, "asymmetry": 0.33, "Vzz_axis": "along b", "isotope": "45Sc", "quadrupole_coupling_size_MHz": 14.1, "highest_NQR_line_MHz": 3.0}, "Sc3": {"Vzz_1e21_V_per_m2": -1.92, "asymmetry": 0.96, "Vzz_axis": "towards a neighbouring Ru", "isotope": "45Sc", "quadrupole_coupling_size_MHz": 10.2, "highest_NQR_line_MHz": 1.98}, "Sc4": {"Vzz_1e21_V_per_m2": 3.69, "asymmetry": 0.0, "Vzz_axis": "at 70° to its shortest bond (to Ru)", "isotope": "45Sc", "quadrupole_coupling_size_MHz": 19.6, "highest_NQR_line_MHz": 4.2}, "Sc5": {"Vzz_1e21_V_per_m2": 1.74, "asymmetry": 0.34, "Vzz_axis": "at 68° to its shortest bond (to Ru)", "isotope": "45Sc", "quadrupole_coupling_size_MHz": 9.24, "highest_NQR_line_MHz": 1.96}, "Ru": {"Vzz_1e21_V_per_m2": 11.8, "asymmetry": 0.48, "isotope": "101Ru", "quadrupole_coupling_size_MHz": 132, "highest_NQR_line_MHz": 38.0}, "Ag": {"Vzz_1e21_V_per_m2": -4.85, "asymmetry": 0.27}}}, "ground_state": {"method": "r²SCAN", "program": "dft", "energy_above_hull_meV_per_atom": 34, "magnetic_order": "none"}, "notes_on_the_results": {"notes": ["At Ru and Ag, a coarser mesh of k-points may change the gradient by up to a quarter, or by 0.04 × 10²¹ V/m² where it is small.", "Where the asymmetry is near 1, Vzz's sign and axis say little."]}, "run_times": {"this_property": ["r²SCAN single point with electric field gradients, 2 runs (11 atoms): 16 s (432 k-points) and 26 s (960 k-points) on 16 vCPUs (AMD EPYC)."]}}